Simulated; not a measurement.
{"formula": "YInO3", "space_group": "Pnma", "property": "Bader charges", "method": {"name": "r²SCAN, with Bader's analysis of the density", "program": "our DFT code", "known_error": "In our tests on over 100 crystals, our DFT code's and VASP's mean charges of an element differed by 0.01 e in the median, and by about 0.3 e at most, in perchlorates, where our DFT code's match a calculation with all the electrons."}, "notes": ["A Bader charge is not an oxidation state: in a salt it's usually smaller, and in an alloy it also counts how the atoms share the space.", "Our own script averages the atoms' charges, and gives any maximum of the density on a bond between two like atoms of a non-metal or metalloid to those atoms.", "The remaining notes are on the crystal's structure and ground state.", "The gap in r²SCAN is typically 20 to 30% too narrow, by our tests."], "caution": "The crystal's structure or ground state is in some doubt; see the notes after the results.", "values": {"mean_charges_e": {"Y": 2.24, "In": 1.94, "O": -1.39}, "mean_basin_volumes_Å3": {"Y": 12.6, "In": 11.3, "O": 13.6}}, "structure": {"cell": {"a": 5.809, "b": 8.117, "c": 5.483}, "sites": [["Y", "4c", 0.065, 0.25, 0.4771], ["In", "4a", 0, 0, 0], ["O", "4c", 0.4309, 0.25, 0.6429], ["O", "8d", 0.1913, 0.5744, 0.6872]], "relaxed_in": "r²SCAN", "starting_structure": "a calculated one from the Materials Cloud three-dimensional crystals database, as copied in the data set Massive Atomic Diversity"}, "ground_state": {"method": "r²SCAN", "program": "our DFT code", "energy_above_hull_meV_per_atom": 44, "magnetic_order": "none"}, "notes_on_the_results": {"notes": ["The remaining notes are on the crystal's structure and ground state.", "Another structure of this formula, a measured one (COD 4031663) in space group P6_3cm, lies 40 meV per atom below the crystal."]}, "run_times": {"this_property": ["Our DFT code, r²SCAN single point with Bader charges (20 atoms, 150 k-points): 22 s on 4 vCPUs (AMD EPYC)."]}}